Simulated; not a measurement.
{"formula": "YPt2GaAl", "space_group": "I-4m2", "property": "Bader charges", "method": {"name": "r²SCAN, with Bader's analysis of the density", "program": "our DFT code", "known_error": "In our tests on over 100 crystals, our DFT code's and VASP's mean charges of an element differed by 0.01 e in the median, and by about 0.3 e at most, in perchlorates, where our DFT code's match a calculation with all the electrons."}, "notes": ["A Bader charge is not an oxidation state: in a salt it's usually smaller, and in an alloy it also counts how the atoms share the space.", "Our own script averages the atoms' charges, and gives any maximum of the density on a bond between two like atoms of a non-metal or metalloid to those atoms.", "Electrons between the atoms, as in an electride, count as an atom's unless the density has a maximum there.", "The values leave out spin–orbit coupling."], "values": {"mean_charges_e": {"Y": 1.87, "Pt": -2.16, "Ga": 0.47, "Al": 1.97}, "mean_basin_volumes_Å3": {"Y": 15.3, "Pt": 28.4, "Ga": 13.9, "Al": 6.5}}, "structure": {"cell": {"a": 4.002, "c": 11.549}, "sites": [["Y", "2a", 0, 0, 0], ["Pt", "4e", 0, 0, 0.3837], ["Ga", "2c", 0, 0.5, 0.25], ["Al", "2d", 0, 0.5, 0.75]], "relaxed_in": "r²SCAN", "starting_structure": "a calculated one from the Alexandria database"}, "ground_state": {"method": "r²SCAN", "program": "our DFT code", "energy_above_hull_meV_per_atom": 60, "magnetic_order": "none"}, "run_times": {"this_property": ["Our DFT code, r²SCAN single point with Bader charges (5 atoms, 864 k-points): 16 s on 4 vCPUs (AMD EPYC)."]}}